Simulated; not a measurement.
{"formula": "Hf3O3N2", "space_group": "Cm", "property": "point defect", "of": {"defect": "O on N's site", "site": ["N", "2a", 0.8168, 0, 0.0552]}, "method": {"name": "DD-RSH-CAM supercell at one k-point, with the atoms held where r²SCAN left them after a search in PBEsol, and corrected for its size", "program": "VASP 6.6.1, with our DFT code for the band gap and the permittivities, and pydefect 0.10.1 for the correction"}, "notes": ["The remaining notes are on the crystal's structure and ground state.", "The gap in r²SCAN is typically 20 to 30% too narrow, by our tests."], "caution": "Some of these results are doubtful; see the notes after them.", "structure": {"cell": {"a": 10.568, "b": 3.988, "c": 10.609, "beta": 90.64}, "sites": [["Hf", "2a", 0, 0, 0], ["Hf", "2a", 0.0063, 0, 0.3844], ["Hf", "2a", 0.055, 0, 0.6908], ["Hf", "2a", 0.6798, 0, 0.1912], ["Hf", "2a", 0.7188, 0, 0.4992], ["Hf", "2a", 0.7263, 0, 0.8844], ["O", "2a", 0.1095, 0, 0.1823], ["O", "2a", 0.5532, 0, 0.0202], ["O", "2a", 0.6149, 0, 0.6883], ["O", "2a", 0.8179, 0, 0.3276], ["O", "2a", 0.9054, 0, 0.8198], ["O", "2a", 0.9073, 0, 0.5551], ["N", "2a", 0.1588, 0, 0.8652], ["N", "2a", 0.1623, 0, 0.5205], ["N", "2a", 0.5637, 0, 0.3606], ["N", "2a", 0.8168, 0, 0.0552]], "relaxed_in": "r²SCAN", "starting_structure": "a calculated one from the Alexandria database"}, "values": {"stable_charges": null, "transition_levels": null}, "ground_state": {"method": "r²SCAN", "program": "our DFT code", "energy_above_hull_meV_per_atom": 58, "magnetic_order": "none"}, "notes_on_the_results": {"notes": ["Charges from +1 to −1 were calculated, in a supercell of 80 atoms whose images lie 10.6 Å apart. There, at one mean-value k-point, away from Γ, VASP relaxed 13 defect structures with PBEsol, and then, with r²SCAN, the best at each charge that the defect held. A relaxation stops, often at its first step in the second functional, once it is predicted to gain under 4 meV more in the first or 8 meV in the second, and that gain is counted. One that runs out of steps may have up to 50 meV left. The size correction (after Kumagai and Oba) uses a static permittivity of 13 to 22 by axis. Of three sites it is on the one that is lowest at a charge of +1, by 0.38 and 0.42 eV in PBEsol. Its other charges were started only there, and on another site its levels may differ. Of the four sites that N has, only three were calculated.", "VASP then ran DD-RSH-CAM on four of the defect's structures and on the perfect cell, with the atoms held. Those are the states that were stable in r²SCAN or might become so, and the hybrid hasn't tested any other charge. The valence-band top is the perfect cell's highest level, moved by r²SCAN's step from its k-point to the true top, and the gap of 5.4 eV is DD-RSH-CAM's by our DFT code. These values leave out spin–orbit coupling, which narrows the ground state's gap by 0.02 eV. DD-RSH-CAM's share of exact exchange falls from 100% at short range to 20% at long range, which is the inverse of the crystal's electronic permittivity, and is half way between at 0.3 Å. Where a band edge is made of d levels whose shell isn't full, DD-RSH-CAM's gap can be far too wide: by 1 to 3 eV in the monoxides from MnO to NiO (Liu et al., 2020, J. Phys.: Condens. Matter 32, 015502). In our tests it is 0.7 eV too wide in TiO₂, whose shell is empty, and in LiCoO₂, whose cobalt has no moment, it is 6.5 eV where HSE06 gives 4.2.", "Its levels in DD-RSH-CAM aren't settled, since at a charge of 0 a carrier has a wide orbital, which in so small a cell gains up to 0.3 eV too much by exchange with itself.", "Counting from the valence-band top, the study from r²SCAN's energies, in HSE06's gap of 4.5 eV, has (+1/0) at 4.24 eV. That puts (+1/0) 0.30 eV below HSE06's conduction-band bottom. That study's energy at a charge of 0 isn't plain r²SCAN's, whose self-interaction tends to spread a carrier. The trapped electron's energy is taken from its orbital, as calculated in the same structure without that carrier. Not all of that study's levels are settled.", "These further numbers aren't settled. By DD-RSH-CAM's own states, at +1, 0 and −1, (+1/0) lies 0.41 eV below the conduction-band bottom, and (0/−1) lies 0.25 eV below the conduction-band bottom. The energy of so spread an electron depends on the cell. At its one k-point, the perfect crystal's lowest empty level lies 0.13 eV above the conduction-band bottom, and the electron gains up to 0.34 eV by exchange with itself.", "The remaining notes are on the crystal's structure and ground state.", "The crystal lies 58 meV per atom above another structure of this formula, one from our own calculations in space group Cmc2_1."], "on_the_method": {"known_error": "This sort of defect wasn't checked systematically, but donors' levels deeper than 0.1 eV were 0.4 eV from measured ones on average, and anion vacancies' 0.2 eV."}}, "run_times": {"this_property": ["Our DFT code, r²SCAN DFPT permittivity and Born charges with their ground state (16 atoms, 48 k-points, further k-points of its own for the field's response): 47 s on 16 vCPUs (Intel Xeon).", "Our DFT code, RPA@r²SCAN dielectric matrix at one q-point with its ground state (16 atoms, 3 k-points, 933 empty bands, 150 eV screening cutoff): 44 s on 16 vCPUs (Intel Xeon).", "Our DFT code, DD-RSH-CAM single point (16 atoms, 24 k-points): 2.1 min on 16 vCPUs (Intel Xeon).", "Our DFT code, DD-RSH-CAM's screened stand-in single point with band energies (16 atoms, 24 k-points, bands at 5 k-points): 2.2 min on 16 vCPUs (Intel Xeon).", "Our DFT code, r²SCAN single point (16 atoms, 48 k-points): 26 s on 4 vCPUs (Intel Xeon).", "Our DFT code, HSE06 single point with band energies (16 atoms, 24 k-points, bands at 5 k-points): 3.0 min on 16 vCPUs (Intel Xeon).", "Our DFT code, r²SCAN single point with band energies (16 atoms, 96 k-points, bands at 4 k-points): 47 s on 4 vCPUs (Intel Xeon).", "Our DFT code, r²SCAN DFPT Γ-point phonons, permittivity and Born charges with their ground state (16 atoms, 48 k-points, further k-points of its own for the field's response): 94 s on 16 vCPUs (Intel Xeon).", "pydefect, finite-size charge corrections, 21 runs: 1 to 5 s each on 4 vCPUs, summing to 59 s.", "Its runs, timed or not, include those on the perfect crystal, and the semilocal search for the defect's structures."]}}